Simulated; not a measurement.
{"formula": "Cu8Fe2O5(PO4)4", "space_group": "C2", "property": "band gap and magnetic moments under pressure", "method": {"name": "r²SCAN+U (U = 2.5 eV on Fe), from cells of slightly less and more volume with the shape and atoms relaxed, at 0 K", "program": "dft", "known_error": "In our tests of r²SCAN on nine mostly stiff crystals without moments, the gap's dE/d ln V was on average 1.0 eV from the measured one and its dE/dP 7 meV per GPa, though a soft crystal's error per GPa can be many times that, and those tests say nothing of a magnet's slopes."}, "notes": ["The remaining notes are on the crystal's structure and ground state.", "r²SCAN binds monovalent Cu in oxides too weakly against divalent Cu and the metal, by about 0.1 eV for each Cu atom in our test against measurement. So it makes Cu₂O unstable against CuO and Cu, though the real one is stable.", "r²SCAN+U can choose the wrong magnetic order, or give one to a crystal that really has none."], "caution": "The crystal's structure or ground state is in some doubt; see the notes after the results.", "values": {"gap_slope_with_pressure_meV_per_GPa": 12.1, "gap_slope_with_log_volume_eV": -1.21, "least_direct_gap_slope_with_log_volume_eV": -1.49, "log_moment_slope_with_log_volume": 0.02, "hydrostatic_bulk_modulus_GPa": 100}, "structure": {"cell": {"a": 15.93, "b": 5.977, "c": 9.55, "beta": 114.24}, "sites": [["Cu", "4c", 0.0309, 0, 0.8191], ["Cu", "4c", 0.1104, 0.2522, 0.4439], ["Cu", "4c", 0.1202, 0.7626, 0.4492], ["Cu", "4c", 0.127, 0.9886, 0.1303], ["Fe", "4c", 0.2466, 0.2615, 0.0002], ["P", "4c", 0.0832, 0.5185, 0.7083], ["P", "4c", 0.2287, 0.5168, 0.2775], ["O", "2a", 0, 0.0693, 0], ["O", "4c", 0.025, 0.3094, 0.6883], ["O", "4c", 0.0299, 0.7372, 0.684], ["O", "4c", 0.0996, 0.0052, 0.3056], ["O", "4c", 0.1262, 0.51, 0.5873], ["O", "4c", 0.1566, 0.5164, 0.3438], ["O", "4c", 0.1595, 0.0069, 0.9494], ["O", "4c", 0.1604, 0.5159, 0.8758], ["O", "4c", 0.1715, 0.0154, 0.5977], ["O", "4c", 0.2155, 0.309, 0.177], ["O", "4c", 0.2176, 0.7302, 0.18]], "relaxed_in": "r²SCAN+U (U = 2.5 eV on Fe)", "starting_structure": "a calculated one from the Materials Project"}, "ground_state": {"method": "r²SCAN+U", "program": "dft", "energy_above_hull_meV_per_atom": 24, "band_gap_eV": 0.93, "magnetic_order": "antiferromagnetic"}, "notes_on_the_results": {"notes": ["With 2% less and more volume (steps of 0.02 in ln V), and the shape and atoms relaxed, in the same magnetic order, the pressure changes by +2.03 and −1.97 GPa, which is a bulk modulus of 100 GPa. Each 1% of volume changes a by 0.53%, b by 0.30% and c by 0.15%, and the angles too.", "The r²SCAN+U gap changes by +28 meV when squeezed and by −21 meV when stretched, so dE/d ln V is −1.21 eV and dE/dP is 12.1 meV per GPa.", "The least direct gap changes by +34 meV when squeezed and by −26 meV when stretched, so its dE/d ln V is −1.49 eV and its dE/dP is 14.9 meV per GPa.", "The integral of the spin density's size, which is 0.46 μB per atom, changes by −0.05% when squeezed and by +0.05% when stretched, so d ln m/d ln V is 0.02.", "The remaining notes are on the crystal's structure and ground state.", "The crystal's relaxation began in space group C2/m with 35 atoms in the primitive cell, and didn't keep that symmetry.", "The crystal has moments on Cu, which has no U, and in our tests on such compounds the gap in r²SCAN+U was typically a third of HSE06's."]}, "run_times": {"this_property": ["r²SCAN+U relaxation in a fixed cell, 7 runs (70 atoms, 48 k-points, spin-polarised): from 4.2 min (5 steps) to 6.7 min (7 steps) on 16 vCPUs (AMD EPYC), summing to 38 min.", "r²SCAN+U single point with band energies, 3 runs (70 atoms, 48 k-points, bands at 41 k-points, spin-polarised): 3.9 to 4.3 min each on 16 vCPUs (AMD EPYC), summing to 12 min.", "Together these used 13 vCPU-hours."]}}